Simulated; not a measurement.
{"formula": "C7H3Li2NO4", "space_group": "C2/c", "property": "orbital make-up of the electronic states", "method": {"name": "r²SCAN+rVV10, with Löwdin's projections of the states", "program": "our DFT code", "known_error": "In our tests on 61 crystals, our DFT code and VASP agreed within 0.05 eV on a centre and 1 point on a share nine times in ten, but another choice of orbitals often changes a share by 10 to 60% of itself, and typically moves a centre by 0.1 eV, or by 0.3 for an early metal's d and 0.7 for a metal's p."}, "notes": ["Our DFT code projects the states on free atoms' orbitals, made orthogonal by Löwdin's method, and our own script averages over energy, so counts and shares are approximate.", "A shell's centre is the mean energy of the middle 80% of its filled states, over all its element's atoms, and its marks are the means around their 10% and 90% points. Its count includes its share of the bonds, so a formally empty shell has one too.", "Energies are from the valence-band top, and states are counted down to −12 eV. A shell may have gaps between its marks, so its centre is a mean and needn't be a level. Weight in a distant band can pull a mark far out, and the centre too.", "The shares of the highest filled and the lowest empty state are means over any states that are degenerate with them. Those within 0.3 eV can differ, since a flatter band nearby can outweigh that state.", "The rest of the states lies in shells that aren't named, such as most elements' outer s, or in no orbital, as between the atoms. Most metals' empty p shells aren't projected on, so their neighbours' counts and shares take in part of that weight.", "The remaining notes are on the crystal's structure and ground state.", "The gap in r²SCAN+rVV10 is typically 20 to 30% too narrow, by our tests."], "caution": "Some of these results are doubtful; see the notes after them.", "structure": {"cell": {"a": 12.095, "b": 11.035, "c": 11.154, "beta": 108.84}, "sites": [["Li", "8f", 0.0181, 0.0639, 0.3762], ["Li", "8f", 0.1486, 0.3052, 0.4639], ["C", "8f", 0.0435, 0.2016, 0.9681], ["C", "8f", 0.1037, 0.3014, 0.9215], ["C", "8f", 0.1092, 0.418, 0.9701], ["C", "8f", 0.1585, 0.2788, 0.8315], ["C", "8f", 0.2086, 0.1472, 0.288], ["C", "8f", 0.2186, 0.4863, 0.851], ["C", "8f", 0.2204, 0.3719, 0.7985], ["O", "8f", 0.0076, 0.2287, 0.4524], ["O", "8f", 0.0498, 0.0971, 0.9291], ["O", "8f", 0.1226, 0.0789, 0.2738], ["O", "8f", 0.2399, 0.2308, 0.3696], ["N", "8f", 0.1616, 0.4892, 0.4327], ["H", "8f", 0.0698, 0.4364, 0.0428], ["H", "8f", 0.1546, 0.1886, 0.7915], ["H", "8f", 0.2355, 0.0613, 0.6743]], "relaxed_in": "r²SCAN+rVV10", "starting_structure": "a measured one from the Crystallography Open Database"}, "values": {"filled_shells": {"C 2p": {"electrons_per_atom": 2.5, "centre_eV": -4.95, "lower_mark_eV": -9.7, "upper_mark_eV": -1.0}, "O 2p": {"electrons_per_atom": 4.8, "centre_eV": -2.62, "lower_mark_eV": -6.4, "upper_mark_eV": -0.3}, "N 2p": {"electrons_per_atom": 3.7, "centre_eV": -3.65, "lower_mark_eV": -9.6, "upper_mark_eV": -0.7}, "H 1s": {"electrons_per_atom": 0.7, "centre_eV": -5.7, "lower_mark_eV": -10.1, "upper_mark_eV": -2.7}}, "shares_within_0.3_eV_of_the_valence_band_top_percent": {"O 2p": 87, "C 2p": 8, "N 2p": 3, "the rest": 3}, "shares_within_0.3_eV_of_the_conduction_band_bottom_percent": {"C 2p": 75, "O 2p": 11, "N 2p": 9, "the rest": 5}, "shares_of_the_highest_filled_state_percent": {"O 2p": 88, "C 2p": 5, "N 2p": 4, "the rest": 3}, "shares_of_the_lowest_empty_state_percent": {"C 2p": 75, "O 2p": 12, "N 2p": 9, "the rest": 4}}, "ground_state": {"method": "r²SCAN+rVV10", "program": "our DFT code", "energy_above_hull_meV_per_atom": 186, "magnetic_order": "none"}, "notes_on_the_results": {"notes": ["What a shell has below the lowest energy that is counted, as in the 2s bands of N, O and F, is left out, so its count can be short. That limit may run through a band here, so the marks and centres of H 1s may depend on it.", "The remaining notes are on the crystal's structure and ground state.", "Its volume ends 6% smaller than in the measured structure from which it began."]}, "run_times": {"this_property": ["Our DFT code, r²SCAN+rVV10 single point with density of states (68 atoms, 48 k-points, 294-point k-mesh for the density of states): 2.1 min on 16 vCPUs (AMD EPYC)."]}}